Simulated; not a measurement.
{"material": "amorphous SiO₂/largely crystalline HfO₂ with an oxide layer of 75% U and 25% Al", "family": "dipole layers between amorphous silica and largely crystalline hafnia", "design": {"dopant": "U", "codopant": "Al", "share": 25}, "added_cations_1e14_per_cm2": {"Al": 1.81, "U": 5.44}, "method": "Learned potentials made this structure. NEP89 quenched the two films, and PET-MAD relaxed them, and then, with every mass set to 25 u, melted the middle of the stack at 5000 K, held it at 3200 K for 4.5 ps, cooled it to 1400 K in 9 ps and then to 100 K, and relaxed it. r²SCAN at 500 eV (PAW, Γ point, dipole correction) then relaxed it for up to 12 steps, towards 0.12 eV/Å. Atoms tagged 0 stayed where the potentials put them, and those tagged 2 moved as one body. The undoped stacks' and crystalline oxides' values were calculated beforehand in the DFT code, with the same PAW files. A threshold shift is the vacuum step of a blank, which is the same stack with a layer of HfO₂, less this stack's.", "check_against_measurements": "This method missed its check: for six elements, differences between mean shifts were 0.32 V off, where 0.25 was allowed and predicting no change gives 0.44. That supports a large change's direction, and not its size. The other quantities are unchecked. Measured with Al alone, in other stacks: +40 mV for each 10¹⁴/cm² (Suarez-Segovia et al., IEEE Electron Device Letters), and +0.12 V for 0.56 nm of its oxide (Zheng et al., IEEE Transactions on Electron Devices, 2022). No measured shift was compared for U.", "limits": "There is no silicon channel, gate metal or fixed charge, and the layer was put at the interface by hand. The potentials have no explicit long-range electrostatics. PET-MAD's energies favour large dipoles more than r²SCAN's do, so it probably exaggerates differences between layers. The slab's free faces can set its gap. The melt's height is fixed by an assumed volume for each oxide, which the added thickness mostly repeats.", "note": "This is one small glass. Its step scatters from glass to glass by 0.6 to 1.2 V, depending on the layer, so only the mean of many is a prediction. A state's shares are as the DFT code divides it among the atoms, and another division would give other shares.", "zero_of_the_shifts": "The blank only adds HfO₂ to HfO₂, which should shift nothing, yet its vacuum step lies 0.26 ± 0.05 V from that of the stack with no layer, for an unknown cause. So the zero of these shifts is unsure by about that much, and those from the blank were mostly more negative than the measured ones. This layer's mean shift is negative from the blank and positive from the stack with no layer, so the calculation doesn't show which way it moves a threshold.", "threshold_shift_of_all_cells_V": {"mean": -0.113, "standard_error": 0.063, "cells": 118, "mean_from_the_stack_with_no_layer": 0.161}, "r2SCAN": {"vacuum_step_hafnia_less_silica_eV": -1.701, "slab_gap_eV": 1.474, "highest_filled_state_shares": {"O": 0.76, "Si": 0.0, "Hf": 0.01, "Al": 0.0, "U": 0.23}, "lowest_empty_state_shares": {"O": 0.11, "Si": 0.0, "Hf": 0.0, "Al": 0.0, "U": 0.89}, "threshold_shift_V": -0.16, "largest_force_left_eV_per_angstrom": 0.072, "dopants": {"Al": {"effective_coordination_number": 3.49, "oxygen_bond_angstrom": 1.734, "share_of_its_oxygens_on_Si": 0.86, "share_of_its_oxygens_on_Hf": 0.14}, "U": {"effective_coordination_number": 4.25, "oxygen_bond_angstrom": 2.005, "share_of_its_oxygens_on_Si": 0.22, "share_of_its_oxygens_on_Hf": 0.56}}, "Si_O_Si_bridges": 42, "oxygens_on_one_Si": 12, "O_O_bonds": 0}, "structure_from_the_learned_potentials": {"cell_angstrom": [10.5, 10.5, 30.0], "elements": "O O O O Si O Si O O O O O Si O O Si Si Si O Si Si O O O Si O Si O O Si O O O Si O O O O O Si Si O O Si O O O O O Si Si O O O O O O Si Si O Si O O O Si Si O O Si O O Si O Hf Hf O O O O O O O O O O O O Hf O O Hf Hf O O O Hf Hf O O Hf O Hf Hf O Hf Hf Hf Hf O O Hf O Hf O O O O O O O O O O Hf O O O O Hf Hf Hf Hf O O O O Hf O Hf O O Hf O O O O Al O O O U O Al U O O O O O O O O O U O U O O U O U O O", "tags": "01001111001000010100011011110001001000001110110010001011111100011010110121211222221112211222122211121112112111222212111121112122211212222221211111111111111111111111111111111", "positions_angstrom": [[7.958, 3.794, 7.701], [6.01, 8.556, 10.159], [5.118, 6.359, 5.401], [9.864, 5.05, 6.15], [2.858, 9.71, 9.641], [0.964, 3.368, 10.032], [2.676, 3.16, 13.988], [7.514, 0.389, 10.043], [9.252, 0.925, 7.852], [0.346, 1.408, 5.719], [7.627, 6.112, 18.785], [6.62, 9.999, 7.715], [1.799, 3.466, 8.663], [5.679, 4.941, 7.49], [5.818, 0.955, 5.542], [1.563, 7.368, 11.262], [1.825, 1.175, 6.397], [5.966, 8.489, 11.796], [1.164, 7.209, 6.608], [4.845, 2.131, 6.093], [5.746, 4.946, 5.857], [6.373, 3.538, 9.742], [8.755, 2.816, 10.714], [1.703, 10.051, 6.402], [9.608, 1.568, 11.328], [1.334, 7.167, 12.86], [6.889, 6.075, 11.079], [5.384, 5.877, 10.47], [5.318, 7.782, 7.73], [0.31, 5.913, 7.182], [3.46, 8.271, 6.056], [0.384, 2.165, 12.089], [8.858, 8.914, 8.881], [5.643, 9.071, 8.664], [2.464, 8.765, 10.972], [2.117, 8.838, 8.481], [7.311, 4.863, 5.392], [4.976, 3.59, 5.341], [1.847, 2.175, 7.685], [2.095, 8.552, 6.883], [9.336, 7.427, 9.485], [9.831, 0.804, 21.071], [6.53, 9.89, 12.344], [9.296, 1.217, 6.223], [0.097, 7.549, 10.509], [3.309, 3.934, 9.14], [4.357, 10.012, 8.982], [9.771, 6.56, 8.207], [8.055, 6.585, 10.05], [6.4, 3.652, 8.174], [5.002, 7.804, 6.13], [8.697, 2.614, 5.647], [2.512, 9.352, 13.883], [8.28, 0.032, 5.673], [10.048, 0.508, 10.182], [10.404, 7.808, 17.235], [4.597, 8.314, 12.633], [8.871, 0.021, 9.161], [7.218, 0.64, 11.655], [2.463, 6.181, 10.626], [6.719, 10.214, 6.078], [3.318, 1.574, 5.819], [5.481, 2.404, 7.603], [8.642, 0.836, 12.391], [1.117, 3.576, 11.629], [8.514, 4.124, 6.204], [2.419, 0.617, 10.272], [6.064, 8.851, 5.453], [7.242, 3.281, 11.072], [6.864, 7.229, 12.217], [1.253, 4.799, 7.914], [4.126, 9.44, 13.721], [6.359, 2.532, 22.836], [9.14, 9.465, 20.524], [7.823, 2.529, 24.228], [4.024, 6.957, 16.576], [0.236, 4.472, 17.044], [1.106, 6.032, 22.839], [1.106, 9.536, 22.835], [1.108, 2.535, 22.845], [9.081, 9.545, 22.638], [3.87, 7.786, 24.594], [7.721, 2.061, 19.327], [4.077, 2.868, 14.773], [10.266, 5.986, 18.956], [6.676, 4.277, 24.658], [3.833, 9.546, 22.639], [9.19, 2.661, 20.527], [2.559, 0.669, 20.593], [3.868, 4.284, 24.605], [5.246, 7.78, 23.129], [7.828, 6.029, 24.227], [5.813, 1.26, 17.095], [1.431, 7.785, 24.647], [9.084, 2.533, 22.646], [5.24, 0.782, 23.128], [6.265, 4.441, 19.263], [7.839, 7.723, 20.778], [5.96, 4.197, 17.256], [10.49, 0.785, 23.13], [5.151, 0.781, 20.911], [4.069, 9.03, 17.007], [3.575, 9.475, 20.477], [6.681, 7.78, 24.654], [3.619, 6.039, 20.5], [6.406, 7.835, 19.363], [7.828, 9.534, 24.224], [3.652, 2.395, 20.542], [5.033, 7.84, 20.971], [2.496, 4.207, 20.442], [2.578, 6.032, 24.224], [6.355, 9.531, 22.839], [2.577, 2.533, 24.233], [9.116, 4.284, 24.602], [2.174, 8.392, 16.066], [1.424, 0.782, 24.657], [2.469, 7.761, 20.691], [6.15, 8.03, 17.286], [7.523, 9.743, 19.336], [4.987, 4.334, 20.989], [9.115, 0.781, 24.603], [2.311, 6.08, 18.772], [10.327, 7.739, 20.904], [8.937, 5.988, 20.504], [6.673, 0.782, 24.653], [1.929, 1.704, 14.108], [3.866, 0.785, 24.601], [1.427, 4.286, 24.659], [10.493, 7.785, 23.126], [6.244, 0.814, 19.091], [0.996, 7.789, 19.114], [10.492, 4.282, 23.133], [7.791, 4.294, 20.603], [9.083, 6.035, 22.642], [9.12, 7.786, 24.595], [3.835, 6.03, 22.642], [2.577, 9.537, 24.223], [3.833, 2.537, 22.647], [5.24, 4.278, 23.133], [10.296, 4.359, 21.015], [6.357, 6.028, 22.842], [9.554, 6.104, 16.832], [2.523, 9.125, 18.546], [2.634, 3.315, 12.263], [5.368, 5.333, 14.645], [5.101, 6.127, 19.131], [0.88, 5.646, 13.694], [1.278, 2.199, 16.767], [1.955, 4.502, 14.452], [7.79, 6.138, 15.907], [5.807, 6.362, 16.07], [0.443, 10.092, 12.698], [3.818, 5.28, 10.086], [2.051, 0.421, 12.451], [0.354, 10.343, 16.51], [10.479, 6.359, 15.041], [0.11, 2.577, 19.073], [0.32, 4.782, 12.268], [2.682, 2.346, 18.743], [0.1, 9.646, 19.176], [6.462, 2.068, 11.82], [4.853, 9.284, 15.131], [7.312, 4.695, 11.822], [1.376, 0.743, 17.891], [3.331, 0.49, 16.905], [4.413, 2.658, 16.867], [5.111, 2.64, 19.113], [9.439, 8.928, 14.574], [0.584, 8.633, 15.126], [4.965, 9.521, 18.906], [1.329, 4.22, 18.65], [3.242, 4.102, 17.069], [4.075, 0.364, 12.838]]}, "structure_after_r2SCAN": {"cell_angstrom": [10.5, 10.5, 30.0], "elements": "O O O O Si O Si O O O O O Si O O Si Si Si O Si Si O O O Si O Si O O Si O O O Si O O O O O Si Si O O Si O O O O O Si Si O O O O O O Si Si O Si O O O Si Si O O Si O O Si O Hf Hf O O O O O O O O O O O O Hf O O Hf Hf O O O Hf Hf O O Hf O Hf Hf O Hf Hf Hf Hf O O Hf O Hf O O O O O O O O O O Hf O O O O Hf Hf Hf Hf O O O O Hf O Hf O O Hf O O O O Al O O O U O Al U O O O O O O O O O U O U O O U O U O O", "tags": "01001111001000010100011011110001001000001110110010001011111100011010110121211222221112211222122211121112112111222212111121112122211212222221211111111111111111111111111111111", "positions_angstrom": [[7.958, 3.794, 7.701], [6.066, 8.563, 10.137], [5.118, 6.359, 5.401], [9.864, 5.05, 6.15], [2.854, 9.746, 9.61], [0.934, 3.351, 10.005], [2.859, 3.238, 13.846], [7.546, 0.4, 10.053], [9.252, 0.925, 7.852], [0.346, 1.408, 5.719], [7.698, 6.113, 18.686], [6.62, 9.999, 7.715], [1.799, 3.466, 8.663], [5.679, 4.941, 7.49], [5.818, 0.955, 5.542], [1.579, 7.408, 11.198], [1.825, 1.175, 6.397], [6.038, 8.484, 11.764], [1.164, 7.209, 6.608], [4.845, 2.131, 6.093], [5.746, 4.946, 5.857], [6.387, 3.524, 9.744], [8.781, 2.824, 10.716], [1.703, 10.051, 6.402], [9.64, 1.577, 11.312], [1.387, 7.193, 12.795], [6.91, 6.061, 11.074], [5.398, 5.873, 10.479], [5.318, 7.782, 7.73], [0.31, 5.913, 7.182], [3.46, 8.271, 6.056], [0.435, 2.162, 12.071], [8.858, 8.914, 8.881], [5.643, 9.071, 8.664], [2.446, 8.831, 10.957], [2.117, 8.838, 8.481], [7.311, 4.863, 5.392], [4.976, 3.59, 5.341], [1.847, 2.175, 7.685], [2.095, 8.552, 6.883], [9.334, 7.429, 9.475], [9.891, 0.873, 20.903], [6.599, 9.875, 12.347], [9.296, 1.217, 6.223], [0.103, 7.578, 10.49], [3.301, 3.938, 9.157], [4.357, 10.012, 8.982], [9.771, 6.56, 8.207], [8.072, 6.567, 10.04], [6.4, 3.652, 8.174], [5.002, 7.804, 6.13], [8.697, 2.614, 5.647], [2.59, 9.344, 13.748], [8.28, 0.032, 5.673], [10.077, 0.499, 10.183], [10.482, 7.836, 17.111], [4.645, 8.32, 12.551], [8.888, 0.019, 9.16], [7.259, 0.646, 11.667], [2.494, 6.248, 10.545], [6.719, 10.214, 6.078], [3.318, 1.574, 5.819], [5.481, 2.404, 7.603], [8.69, 0.853, 12.39], [1.163, 3.572, 11.581], [8.514, 4.124, 6.204], [2.405, 0.659, 10.222], [6.064, 8.851, 5.453], [7.261, 3.279, 11.07], [6.928, 7.229, 12.198], [1.253, 4.799, 7.914], [4.205, 9.485, 13.598], [6.485, 2.589, 22.687], [9.236, 9.53, 20.373], [7.95, 2.587, 24.079], [4.1, 7.036, 16.396], [0.322, 4.46, 16.965], [1.232, 6.089, 22.69], [1.233, 9.594, 22.686], [1.235, 2.592, 22.696], [9.208, 9.602, 22.489], [3.996, 7.843, 24.446], [7.646, 2.318, 19.207], [4.239, 2.933, 14.66], [10.358, 6.023, 18.815], [6.802, 4.335, 24.509], [3.959, 9.604, 22.49], [9.241, 2.724, 20.378], [2.627, 0.695, 20.511], [3.995, 4.341, 24.456], [5.372, 7.838, 22.98], [7.955, 6.086, 24.078], [5.855, 1.287, 16.983], [1.558, 7.842, 24.499], [9.211, 2.59, 22.497], [5.366, 0.84, 22.979], [6.39, 4.393, 19.185], [7.952, 7.8, 20.603], [5.977, 4.197, 17.147], [10.616, 0.842, 22.981], [5.234, 0.844, 20.772], [4.163, 9.069, 16.855], [3.666, 9.517, 20.341], [6.808, 7.837, 24.505], [3.738, 6.086, 20.353], [6.488, 7.879, 19.214], [7.955, 9.591, 24.076], [3.675, 2.403, 20.428], [5.142, 7.898, 20.823], [2.606, 4.247, 20.343], [2.705, 6.089, 24.076], [6.482, 9.589, 22.69], [2.703, 2.591, 24.084], [9.242, 4.341, 24.453], [2.228, 8.555, 15.976], [1.551, 0.839, 24.508], [2.577, 7.803, 20.565], [6.238, 8.098, 17.16], [7.611, 9.87, 19.235], [5.111, 4.374, 20.847], [9.242, 0.839, 24.454], [2.39, 6.105, 18.683], [10.442, 7.804, 20.75], [9.028, 6.059, 20.363], [6.799, 0.84, 24.505], [2.081, 1.802, 14.001], [3.993, 0.842, 24.452], [1.554, 4.343, 24.51], [10.62, 7.842, 22.977], [6.3, 0.877, 18.947], [1.1, 7.838, 18.966], [10.619, 4.339, 22.985], [7.896, 4.389, 20.576], [9.209, 6.092, 22.493], [9.247, 7.843, 24.446], [3.962, 6.087, 22.493], [2.704, 9.594, 24.074], [3.96, 2.594, 22.498], [5.367, 4.336, 22.984], [10.43, 4.375, 20.813], [6.483, 6.085, 22.694], [9.665, 6.108, 16.702], [2.602, 9.177, 18.431], [2.722, 3.355, 12.128], [5.46, 5.525, 14.465], [5.208, 6.148, 18.985], [1.018, 5.662, 13.614], [1.261, 2.178, 16.554], [2.18, 4.592, 14.322], [7.902, 6.043, 15.827], [5.901, 6.326, 16.025], [0.47, 10.118, 12.773], [3.833, 5.286, 10.08], [2.075, 0.448, 12.402], [0.306, 10.396, 16.286], [10.654, 6.344, 14.982], [0.09, 2.594, 18.86], [0.389, 4.774, 12.245], [2.627, 2.393, 18.632], [0.154, 9.694, 18.976], [6.497, 2.065, 11.837], [4.923, 9.421, 15.017], [7.329, 4.688, 11.826], [1.356, 0.761, 17.688], [3.355, 0.566, 16.801], [4.43, 2.669, 16.763], [5.071, 2.664, 18.963], [9.446, 8.731, 14.486], [0.636, 8.645, 15.0], [5.049, 9.585, 18.772], [1.381, 4.249, 18.586], [3.251, 4.115, 16.957], [4.123, 0.394, 12.708]]}, "run_times": ["melt and quench of 2 cells with the learned potential PET-MAD, 64 runs (173 atoms): 2,999 to 6,741 s each on 4 vCPUs (AMD EPYC, Intel Xeon).", "r²SCAN relaxation, 126 runs (173 atoms): 633 to 6,068 s each on 16 vCPUs (AMD EPYC, Intel Xeon).", "HSE06 single point, 4 runs (173 atoms): 687 to 966 s each on 16 vCPUs (AMD EPYC, Intel Xeon)."]}